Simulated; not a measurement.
{"formula": "Na4MgTeO6", "space_group": "C2", "property": "point defect", "of": {"defect": "interstitial H"}, "method": {"name": "HSE06 supercell at one k-point, with the atoms held where r²SCAN left them after a search in PBEsol, and corrected for its size", "program": "VASP 6.6.1, with our DFT code for the band gap and the permittivities, and pydefect 0.10.1 for the correction"}, "notes": ["Charges from +1 to −1 were calculated, in a supercell of 96 atoms whose images lie 10.9 Å apart. There, at one mean-value k-point, away from Γ, VASP relaxed eleven defect structures with PBEsol, and then, with r²SCAN, the best at each charge that the defect held. A relaxation stops, often at its first step in the second functional, once it is predicted to gain under 4 meV more in the first or 8 meV in the second, and that gain is counted. One that runs out of steps may have up to 50 meV left. The size correction (after Kumagai and Oba) uses a static permittivity of 6.8 to 10.8 by axis.", "VASP then ran HSE06 on four of the defect's structures and on the perfect cell, with the atoms held. Those are the states that were stable in r²SCAN or might become so, and the hybrid hasn't tested any other charge. The valence-band top is the perfect cell's highest level, moved by r²SCAN's step from its k-point to the true top, and the gap of 4.6 eV is HSE06's by our DFT code. These values leave out spin–orbit coupling, which hardly changes the ground state's gap.", "Only its likeliest places were calculated, so a lower one may have been missed. Only the nearest neighbours are listed, so longer bonds may be left out.", "The remaining notes are on the crystal's structure and ground state.", "The gap in r²SCAN is typically 20 to 30% too narrow, by our tests."], "caution": "Some of these results are doubtful; see the notes after them.", "values": {"host_band_gap_eV": 4.6, "stable_charges": [1, 0, -1], "transition_levels": [{"charges": "+1/0", "above_valence_band_eV": 3.66, "below_conduction_band_eV": 0.94}, {"charges": "0/-1", "above_valence_band_eV": 3.76, "below_conduction_band_eV": 0.84}]}, "structure": {"cell": {"a": 5.449, "b": 9.397, "c": 5.67, "beta": 109.25}, "sites": [["Na", "2a", 0, 0, 0], ["Na", "2a", 0, 0.3177, 0], ["Na", "2a", 0, 0.6637, 0], ["Na", "2b", 0, 0.1597, 0.5], ["Mg", "2b", 0, 0.8273, 0.5], ["Te", "2b", 0, 0.4927, 0.5], ["O", "4c", 0.2001, 0.6477, 0.7077], ["O", "4c", 0.225, 0.4811, 0.296], ["O", "4c", 0.2361, 0.351, 0.709]], "relaxed_in": "r²SCAN", "starting_structure": "a guess, made by putting other elements into another crystal's structure, and relaxing or resizing it with learned potentials"}, "ground_state": {"method": "r²SCAN", "program": "our DFT code", "energy_above_hull_meV_per_atom": 0, "magnetic_order": "none"}, "notes_on_the_results": {"notes": ["As the Fermi level rises through the gap, the defect's charge goes from +1 to 0, then −1. (+1/0) lies 3.66 eV above the valence-band top and 0.94 eV below the conduction-band bottom. (0/−1) lies 3.76 eV above the valence-band top and 0.84 eV below the conduction-band bottom.", "Counting from the valence-band top, the study from r²SCAN's energies, in the same gap, has (+1/0) at 3.59 eV; (0/−1) at 3.79 eV.", "At a charge of +1, it has 1 O at 0.96 Å. At a charge of 0, with one unpaired electron and 87% of the atoms' spin on one Te and four O, it has 1 O at 0.97 Å. At a charge of −1, it has 1 O at 0.97 Å, and one O atom has moved 0.7 Å towards it.", "In r²SCAN the lowest state at a charge of −1 came from the proton's own structure, and lies 0.05 eV below the best from the other starting structures. From +1 to that state the H stays bonded to O, and one Te–O bond lengthens from 2.16 to 2.71 Å.", "The charge 0 is stable by only 0.05 eV, which is within this method's error, so it may not be stable at all. HSE06 often makes so wide a gap too narrow, by a few tenths of an eV or, in the widest, by over 2 eV, so levels may lie further from one edge or both than is given, and one just inside the true gap may be missed.", "Another form of this crystal is 1 meV per atom lower, so this one may be unstable to a distortion that this supercell can't hold."], "on_the_method": {"known_error": "This sort of defect wasn't checked systematically, but donors' levels deeper than 0.1 eV were 0.3 eV from measured ones on average, and anion vacancies' 0.5 eV."}}, "run_times": {"this_property": ["Our DFT code, r²SCAN single point (12 atoms, 84 k-points): 12 s on 4 vCPUs (Intel Xeon).", "Our DFT code, HSE06 single point with band energies (12 atoms, 36 k-points, bands at 1 k-point): 48 s on 16 vCPUs (Intel Xeon).", "Our DFT code, r²SCAN single point with band energies (12 atoms, 135 k-points, bands at 4 k-points): 17 s on 4 vCPUs (Intel Xeon).", "Our DFT code, r²SCAN DFPT Γ-point phonons, permittivity and Born charges with their ground state (12 atoms, 84 k-points, further k-points of its own for the field's response): 41 s on 16 vCPUs (Intel Xeon).", "pydefect, finite-size charge corrections, 15 runs: 1 to 2 s each on 4 vCPUs, summing to 26 s.", "Its runs, timed or not, include those on the perfect crystal, and the semilocal search for the defect's structures."]}}